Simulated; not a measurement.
{"formula": "Ni2RhGa", "space_group": "P4/mmm", "property": "optical response and colour of a metal", "method": {"name": "r²SCAN", "program": "dft", "known_error": "In our tests on 21 metals, its reflectance near 633 nm missed the measured one by 4 percentage points in the median, but by 19 to 28 in copper, TiN and AuAl₂, and in an earlier test by 38 in VN."}, "notes": ["The spectrum is that of independent particles, without local fields or spin–orbit coupling. The free electrons' damping isn't calculated, but taken as 0.1 eV. The transitions between bands are smeared by 0.1 eV, and their lifetimes, which would smooth peaks and dips, are left out.", "A reflectance is a flat surface's at normal incidence, and the colour is that of its mirror reflection in daylight. They and ε are means over polarisations. The film is free-standing and has that mean ε, and the sunlight is AM1.5G. The sphere is far smaller than the wavelength, and a value for a range is a mean over photon energy.", "These are the figures of the magnetic order that is given, and can change much with that order. The plasma energy and colour can be far off if the moments are false.", "The lowest plasmon is taken as the first energy at which ε₁ rises through zero with an ε₂ under 2, or under 5 if that zero is sharp. The strongest peak of energy loss can lie far higher. Over 8 eV ε₁ often grazes zero, so the plasmon can be many eV wide, and another zero could have counted. Its energy hasn't been tested against measurement.", "The remaining notes are on the crystal's structure and ground state.", "r²SCAN can give a metal moments that are too large, or that the real one lacks, and can choose the wrong order."], "structure": {"cell": {"a": 3.566, "c": 3.817}, "sites": [["Ni", "2e", 0, 0.5, 0.5], ["Rh", "1a", 0, 0, 0], ["Ga", "1c", 0.5, 0.5, 0]], "relaxed_in": "r²SCAN", "starting_structure": "a calculated one from the Alexandria database"}, "values": {"unscreened_plasma_energy_of_free_electrons_eV": 5.24, "least_unscreened_plasma_energy_over_polarisations_eV": 4.58, "polarisation_of_plasmon_and_onset": "across c", "lowest_plasmon_eV": 16.81, "interband_onset_eV": null, "reflectance_percent": {"450 nm": 58, "550 nm": 60, "633 nm": 57, "650 nm": 57}, "permittivity_at_633_nm": {"ε1": -2.1, "ε2": 22}, "interband_ε2": {"0.5 eV": 54, "0.75 eV": 39, "1 eV": 42, "1.25 eV": 32, "1.5 eV": 25, "2 eV": 22, "3 eV": 13, "5 eV": 9.0}, "plasmonic_quality_−ε1/ε2_at_633_nm": 0.09, "colour_CIELAB": {"L*": 81, "a*": -3, "b*": 1, "C*": 3}, "sunlight_absorbed_by_an_opaque_piece_percent": 36, "daylight_through_a_10_nm_film_percent": 19, "width_of_hyperbolic_range_eV": 0.0, "absorption_of_a_small_sphere_in_water_um2_per_um3": {"400 to 700 nm": 15, "700 to 1350 nm": 4.8}, "mean_interband_ε2_from_800_to_2500_nm": 38}, "ground_state": {"method": "r²SCAN", "program": "dft", "energy_above_hull_meV_per_atom": 69, "magnetic_order": "ferromagnetic"}, "notes_on_the_results": {"notes": ["The free electrons' plasma energy is 5.24 eV (5.5 across c and 4.6 along c). The plasmon is given for light polarised across c, where the crystal conducts best. That polarisation's ε₁ first rises through zero at 4.48 eV, but with an ε₂ of 6.9 that is too damped to count as a plasmon. The lowest zero that is sharp, or has little loss, is the plasmon at 16.81 eV.", "Up to 8 eV, the mean ε₂ of the transitions between bands has a local peak of 9.1 at 5.0 eV. For light polarised across c, the ε₂ of the transitions between bands is already over 1 at 0.3 eV, the lowest energy that is looked at, so no onset is given. A clear window, in which it stays under 1 just above the plasmon, is looked for only where the plasmon lies under 5 eV.", "Between 0.5 and 5 eV, a small sphere of it in water absorbs with its most prominent peak at 4.36 eV, where its cross-section for each volume is 59 μm² per μm³ and ε is −1.2 + 6.4i for the polarisation that absorbs most. The sphere's plasmon needs ε₁ near −3.5 and a small ε₂.", "From 6.21 eV to 7.24 eV, ε₁ is negative for one polarisation and positive for another, and that is the widest of several such stretches. But to count as hyperbolic it has to be larger in size than ε₂ in both, and no such range is 0.05 eV wide. Within that stretch it comes nearest at 6.95 eV, where ε is −1.3 + 5.4i across c and 1.6 + 6.6i along c."]}, "run_times": {"this_property": ["r²SCAN single point with independent-particle optics (4 atoms, 4,056 k-points, 2,028-point k-mesh for the optics, 67 bands, k·p interpolation between the k-points, spin-polarised): 4.2 min on 4 vCPUs (Intel Xeon)."]}}